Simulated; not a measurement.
{"formula": "LaRhO3", "space_group": "Pnma", "property": "relaxed structure and ground state", "method": {"name": "HSEsol", "program": "dft", "in_general": "The crystal is relaxed with density functional theory in a plane-wave PAW code, using HSEsol, a hybrid of PBEsol with a quarter of exact exchange at short range, with spin. DFT starts from a learned potential's guess (PET-MAD or PET-OMat) where that lies near the starting structure, and from the starting structure too where the guess goes far. A few collinear magnetic orders are tried wherever a moment survives, and the relaxation keeps the starting symmetry unless such an order lowers it. All this is at 0 K, for perfectly ordered crystals, without zero-point energy, spin–orbit coupling, a Hubbard U or long-range dispersion forces. Here r²SCAN relaxes each crystal first and searches its magnetic orders. HSEsol then relaxes it again on a coarser k-mesh, and its energy is corrected to the usual mesh by the change that r²SCAN shows between the two. In HSE06, where we tested it, that leaves an error of about 2 meV per atom in an insulator, and up to 20 in a metal. Where both functionals give a crystal no moments and a gap of over 0.15 eV, and r²SCAN shows that the coarser mesh displaces its structure, that is corrected in the same way.", "caveats": ["HSEsol keeps HSE06's screening length, which HSE06's authors chose partly by its agreement with 13 solids' measured band gaps, and this crystal may have been among them."]}, "structure": {"cell": {"a": 5.651, "b": 7.808, "c": 5.456}, "sites": [["La", "4c", 0.0586, 0.25, 0.4854], ["Rh", "4a", 0, 0, 0], ["O", "4c", 0.4778, 0.25, 0.5932], ["O", "8d", 0.2022, 0.5483, 0.6981]], "relaxed_in": "HSEsol", "starting_structure": "a measured one from the Crystallography Open Database", "before_relaxation": {"space_group": "Pnma", "cell": {"a": 5.7, "b": 7.897, "c": 5.524}, "sites": [["La", "4c", 0.057, 0.25, 0.486], ["Rh", "4a", 0, 0, 0], ["O", "4c", 0.4796, 0.25, 0.5918], ["O", "8d", 0.2022, 0.5475, 0.697]]}}, "values": {"volume_Å3_per_atom": 12.04, "density_g_per_cm3": 7.99, "formation_energy_eV_per_atom": -2.392, "band_gap_eV": 2.13, "least_direct_gap_eV": 2.13, "magnetic_order": "none"}, "measured": ["Measured at 294 K: a = 5.700 Å, b = 7.897 Å and c = 5.524 Å (Macquart et al., Crystal Growth & Design, 2006; COD 4511446). The relaxed volume is 3.2% smaller. In the measured cell, the relaxed fractional coordinates put every atom within 0.02 Å of its measured place."], "notes_on_the_results": {"notes": ["Relaxed LaRhO₃: space group Pnma, 20 atoms in the primitive cell, 12.04 Å³ per atom, 7.99 g/cm³", "Neighbours: La has 8 O at 2.34 to 2.73 Å [1 more O at 3.19 Å]. Rh has 6 O (2 at 2.02 and 4 at 2.04 Å) [RhO₆ octahedron]. O1 has 2 Rh at 2.02 Å (150° apart) and 2 La at 2.34 and 2.44 Å. O2 has 2 Rh at 2.04 Å (149° apart) and 3 La (1 at 2.38, 1 at 2.60 and 1 at 2.73 Å). The shortest La–Rh distance is 3.17 Å, La–La 3.82 Å and Rh–Rh 3.90 Å.", "Formation energy: −2.392 eV per atom, from double hcp La (space group P6_3/mmc), fcc Rh (space group Fm-3m) and O₂ molecules.", "Magnetism: no moments. No lower state with moments came from a search in r²SCAN, or from a start with high spins in HSEsol.", "r²SCAN had relaxed the crystal to 12.54 Å³ per atom.", "Band gap (HSEsol): 2.13 eV, direct, at Γ. On this structure r²SCAN's gap is 0.89 eV, and direct."]}, "run_times": {"this_calculation": ["r²SCAN single point, 5 runs (20 atoms): from 9 s (32 k-points) to 25 s (192 k-points) on 4 vCPUs, summing to 93 s.", "r²SCAN relaxation (20 atoms, 72 k-points, 5 steps): 9 s on 16 vCPUs (AMD EPYC).", "HSEsol single point, 4 runs (20 atoms, 32 k-points): from 76 s to 3.5 min (spin-polarised) on 16 vCPUs (AMD EPYC), summing to 9.0 min.", "PBEsol+U single point (20 atoms, 18 k-points, spin-polarised): 18 s on 4 vCPUs (Intel Xeon).", "HSEsol relaxation (20 atoms, 32 k-points, 7 steps): 6.0 min on 16 vCPUs (AMD EPYC).", "r²SCAN single point with band energies (20 atoms, 96 k-points, bands at 116 k-points): 22 s on 16 vCPUs (Intel Xeon).", "r²SCAN single point with band energies (20 atoms, 96 k-points, bands at 9 k-points): 19 s on 4 vCPUs (Intel Xeon).", "HSEsol single point with band energies (20 atoms, 64 k-points, bands at 1 k-point): 4.0 min on 16 vCPUs (Intel Xeon).", "Together these used 5.4 vCPU-hours."]}}